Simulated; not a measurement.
{"formula": "AgCuI2", "space_group": "Pmn2_1", "property": "electric field gradients and quadrupole couplings", "method": {"name": "r²SCAN+rVV10", "program": "dft", "known_error": "In our tests on 74 crystals, 83 quadrupole couplings of various elements lay typically 10% from the measured ones, and within 25% four times in five, though small ones can be far off."}, "notes": ["The gradients are for atoms at rest. Vzz is the tensor's principal value of largest size. A coupling is the size of eQVzz/h, for the isotope's tabulated quadrupole moment Q (Stone, IAEA, INDC(NDS)-0833, 2021). A site's number counts its element's sites in the structure's order.", "Spin–orbit coupling is left out, which can move the gradients at and beside I. In our tests it moved some heavy elements' by next to nothing, and Bi's in Bi₂Se₃ by over half.", "The remaining notes are on the crystal's structure and ground state.", "r²SCAN binds monovalent Cu in halides too weakly against divalent Cu and the metal, by 0.3 to 0.5 eV for each Cu atom in our tests against measurement. So it makes the real CuCl, CuBr and CuI unstable, and halides with less Cu too stable.", "r²SCAN+rVV10 puts Cu's and Ag's filled d levels too high, so such a compound's gap is typically 1 to 2 eV too narrow, and can close.", "With spin–orbit coupling a gap in r²SCAN+rVV10 is usually too narrow, so it needn't be nearer the real one than the gap without."], "caution": "Some of these results are doubtful; see the notes after them.", "values": {"sites": {"Ag": {"Vzz_1e21_V_per_m2": -1.37, "asymmetry": 0.99}, "Cu": {"Vzz_1e21_V_per_m2": -0.179, "asymmetry": 0.75, "Vzz_axis": "along b", "isotope": "63Cu", "quadrupole_coupling_size_MHz": 0.951, "highest_NQR_line_MHz": 0.518}, "I1": {"Vzz_1e21_V_per_m2": -2.77, "asymmetry": 0.9, "isotope": "127I", "quadrupole_coupling_size_MHz": 46.1, "highest_NQR_line_MHz": 12.4}, "I2": {"Vzz_1e21_V_per_m2": -8.47, "asymmetry": 0.62, "isotope": "127I", "quadrupole_coupling_size_MHz": 141, "highest_NQR_line_MHz": 39.7}}}, "structure": {"cell": {"a": 4.337, "b": 8.924, "c": 6.263}, "sites": [["Ag", "2a", 0, 0.1398, 0], ["Cu", "2a", 0, 0.6148, 0.0111], ["I", "2a", 0, 0.3943, 0.7404], ["I", "2a", 0, 0.861, 0.7908]], "relaxed_in": "r²SCAN+rVV10", "starting_structure": "a calculated one from the Alexandria database"}, "ground_state": {"method": "r²SCAN+rVV10", "program": "dft", "energy_above_hull_meV_per_atom": 30, "magnetic_order": "none"}, "notes_on_the_results": {"notes": ["By Löwdin's projections, Cu's d orbitals hold 9.92 electrons, and dxy + dx²−y² − (dxz + dyz)/2 − dz² is 0.00, with z along the axis of Vzz. These counts move charge from anions to cations, so they compare only between sites with like neighbours, and to about 0.03 electron. A positive imbalance makes Vzz more positive, but uneven p orbitals, which aren't counted, often outweigh it.", "Where the asymmetry is near 1, Vzz's sign and axis say little."]}, "run_times": {"this_property": ["r²SCAN+rVV10 single point with electric field gradients (8 atoms, 144 k-points): 51 s on 4 vCPUs (Intel Xeon).", "r²SCAN+rVV10 single point (8 atoms, 144 k-points): 34 s on 4 vCPUs (Intel Xeon).", "Together these used 5.7 vCPU-minutes."]}}